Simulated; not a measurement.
{"material": "amorphous Al₆₇Si₁₇La₁₆ oxide", "family": "amorphous high-κ oxides", "design": {"base": "Al", "second": "Si", "second_percent": 17, "third": "La", "third_percent": 16, "fourth": null, "fourth_percent": 0, "nitrogen": 0}, "nominal_atomic_percent": {"Al": 25.92, "La": 6.19, "O": 61.32, "Si": 6.58}, "method": "The learned potential PET-MAD-S 1.6 cooled 6 melts of about 100 atoms (starting temperature 3200 to 3800 K) at 71 to 83 K/ps, with its pressure corrected to DFT's, to 45% of their starting temperature, and then to 300 K in a few ps. r²SCAN+rVV10 then relaxed each glass's atoms and volume at 0 K. Springs kept the hot anions from pairing. So fast a quench leaves more disorder than a real glass has, and the composition may really crystallise or unmix. VASP then calculated the cells in r²SCAN+rVV10 at one k-point, without spin. A cell counts as relaxed if no force is over 0.15 eV/Å. A learned potential proposes how the ions follow a strain or a field, and directions in which it slides are pinned. That can leave one cell's modulus a fifth too high. The moduli are Voigt's averages, an upper bound. Neighbours are counted within 1.32 times the cation's usual distance to its three nearest anions, and their means are over the cations. The mean bond length averages each kind of bond's median. The formation energy is from the elements' crystals and molecules, whose runs had their own cutoff and k-meshes, with no correction. ε∞ and the Born charges are plain r²SCAN's. The spectrum is VASP's r²SCAN+U, with a U of 3 eV on La's 4f shell, in Dudarev's form. It is of independent electrons on a 2×2×2 mesh, with the empty bands raised by HSE06's shift from r²SCAN+U's levels. Tauc's line is fitted where α is 30,000 to 200,000 per cm, and no gap is given where it ends well below the cells' lowest transitions. The index is at 633 nm, from ε∞ in a finite field, with that spectrum's dispersion.", "check_against_measurements": {"summary": "Against measurements on dense films and bulk glasses of oxides and oxynitrides, this method's mean error, and its root-mean-square error in a change, were: density 1% low and 5% (45 cases); Young's modulus 18% low and 21% (29 cases); index 1% high and 3% (34 cases); dielectric constant κ 3% low and 37% (76 cases); Tauc gap 13% low and 23% (31 cases, and 1 with no value). Over amorphous materials of all sorts, they were 1% high and 2% for 50 bond lengths, and 1% high and 13% for 53 coordination numbers. No formation energy or thermal conductivity was compared. Those cases had no U on La, so the Tauc gap and the index with it haven't been compared with measurements.", "properties": {"density": {"bar": "met", "least_change_taken_as_resolved": "12%"}, "Young's modulus": {"bar": "missed, with an error in a change of 21% (23% among films), against a bar of 11% and 64% for predicting no change", "least_change_taken_as_resolved": "26%"}, "refractive index": {"bar": "missed, with an error in a change of 4.1% among films, against a bar of 3.5% and 19% for predicting no change", "least_change_taken_as_resolved": "7%"}, "dielectric constant κ": {"bar": "missed, with an error in a change of 37% (45% among films), against a bar of 15% and 90% for predicting no change", "least_change_taken_as_resolved": "57%"}, "Tauc gap": {"bar": "missed, with an error in a change of 23%, against a bar of 9% and 39% for predicting no change", "least_change_taken_as_resolved": "26%"}, "mean bond length": {"bar": "missed, with an error in a change of 2.7% among films, against a bar of 2% and 22% for predicting no change", "least_change_taken_as_resolved": "4%"}, "mean coordination number": {"bar": "missed, with an error in a change of 13% (15% among films), against a bar of 10% and 69% for predicting no change", "least_change_taken_as_resolved": "17%"}}}, "density_g_per_cm3": {"mean": 3.68, "standard_error": 0.043, "cells": 6}, "youngs_modulus_gpa": {"mean": 111.126, "standard_error": 3.667, "cells": 6}, "refractive_index": {"mean": 1.717, "standard_error": 0.009, "cells": 4}, "static_dielectric_constant": {"mean": 10.124, "standard_error": 0.476, "cells": 4}, "tauc_gap_ev": {"mean": 6.159, "standard_error": 0.048, "cells": 4}, "mean_coordination": {"mean": 4.831, "standard_error": 0.06, "cells": 6}, "mean_bond_length_angstrom": {"mean": 1.955, "standard_error": 0.008, "cells": 6}, "formation_energy_ev_per_atom": {"mean": -3.282, "standard_error": 0.003, "cells": 6}, "reuss_lower_bound_on_youngs_modulus_gpa": 101.907, "neighbours": {"Al": {"O": {"number": 4.406, "median_distance_angstrom": 1.792}}, "La": {"O": {"number": 7.486, "median_distance_angstrom": 2.543}}, "O": {"Al": {"number": 1.866, "median_distance_angstrom": 1.792}, "La": {"number": 0.757, "median_distance_angstrom": 2.543}, "Si": {"number": 0.426, "median_distance_angstrom": 1.628}}, "Si": {"O": {"number": 4.0, "median_distance_angstrom": 1.628}}}, "spectrum": {"note": "Near and below the gap it includes the defect states that so fast a quench leaves.", "photon_energy_ev": [5.2, 5.7, 6.2, 6.7, 7.2, 7.7, 8.2, 8.7, 9.2], "epsilon_2": [0.0, 0.002, 0.044, 0.155, 0.383, 0.846, 1.438, 1.997, 2.42]}, "notes_on_the_results": {"remarks": ["HSE06's highest filled and lowest empty levels at Γ, which may be a defect's, lie 5.49, 5.44, 5.46, 5.71 eV apart in the cells. It puts the six levels on each side of the gap 1.19 eV further apart, on average, than r²SCAN+U does.", "Tauc's line is fitted to the cells' mean r²SCAN+U spectrum of independent electrons, raised by that much, where α is 30,000 to 200,000 cm⁻¹. α first reaches 10,000 cm⁻¹ at 6.35 eV and 100,000 cm⁻¹ at 7.40 eV.", "The cells' own indices are 1.696, 1.735, 1.710, 1.728, and those cells' mean density is 3.704 g/cm³."]}, "run_times": ["melt and quench on the learned potential PET-MAD-S 1.6 (with VASP's single points, to correct its pressure), 6 runs (98 to 101 atoms): 6,467 to 7,907 s each on 4 vCPUs (AMD EPYC).", "r²SCAN+rVV10 relaxation in VASP, 6 runs (98 to 101 atoms): 282 to 1,354 s each on 16 vCPUs (AMD EPYC).", "r²SCAN response to a field in VASP, 4 runs (98 to 101 atoms): 1,109 to 1,974 s each on 16 vCPUs (AMD EPYC, Intel Xeon).", "r²SCAN+rVV10 force constants in VASP, 4 runs (98 to 101 atoms): 441 to 805 s each on 16 vCPUs (AMD EPYC, Intel Xeon).", "r²SCAN+rVV10 elastic constants in VASP, 6 runs (98 to 101 atoms): 806 to 1,351 s each on 16 vCPUs (AMD EPYC).", "HSE06 levels in VASP, 4 runs (98 to 101 atoms): 131 to 238 s each on 16 vCPUs (AMD EPYC, Intel Xeon).", "r²SCAN+U levels in VASP, 4 runs (98 to 101 atoms): 127 to 326 s each on 4 vCPUs (AMD EPYC).", "r²SCAN+U optical spectrum in VASP, 4 runs (98 to 101 atoms): 537 to 840 s each on 16 vCPUs (AMD EPYC, Intel Xeon)."]}